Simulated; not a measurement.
{"formula": "MgCoIn4", "space_group": "Pmma", "property": "electric field gradients and quadrupole couplings", "method": {"name": "r²SCAN", "program": "dft", "known_error": "In our tests on 74 crystals, none a known magnet or with a U, 83 quadrupole couplings lay typically 10% from the measured ones, but small ones can be far off, and in four salts with nearly degenerate d orbitals Fe's Mössbauer splittings were mostly 1.6 to 3 times too large."}, "notes": ["The gradients are for atoms at rest. Vzz is the tensor's principal value of largest size. A coupling is the size of eQVzz/h, for the isotope's tabulated quadrupole moment Q (Stone, IAEA, INDC(NDS)-0833, 2021). A site's number counts its element's sites in the structure's order.", "Spin–orbit coupling is left out, which can move the gradients at and beside In. In our tests it moved some heavy elements' by next to nothing, and Bi's in Bi₂Se₃ by over half.", "The gradients are those of the magnetic state, whose order, uneven filling of the orbitals or slight distortion can give a site a gradient or an asymmetry that the structure's symmetry forbids. Where it makes a site's atoms differ, the largest is given. An NQR line leaves out the hyperfine field of that order, which would split it.", "The remaining notes are on the crystal's structure and ground state.", "r²SCAN puts the magnetic metals Cr, Fe and Co too low in energy beside many of their compounds, so one that has been made can seem unstable, most of all where that element is among its competing phases."], "caution": "Some of these results are doubtful; see the notes after them.", "values": {"sites": {"Mg": {"Vzz_1e21_V_per_m2": -1.46, "asymmetry": 0.57, "isotope": "25Mg", "quadrupole_coupling_size_MHz": 7.04, "highest_NQR_line_MHz": 2.0}, "Co": {"Vzz_1e21_V_per_m2": -0.58, "asymmetry": 0.45, "isotope": "59Co", "quadrupole_coupling_size_MHz": 5.88, "highest_NQR_line_MHz": 1.23}, "In1": {"Vzz_1e21_V_per_m2": -22.7, "asymmetry": 0.38, "Vzz_axis": "towards a neighbouring Co", "isotope": "115In", "quadrupole_coupling_size_MHz": 425, "highest_NQR_line_MHz": 69.9}, "In2": {"Vzz_1e21_V_per_m2": 4.64, "asymmetry": 0.34, "Vzz_axis": "along a", "isotope": "115In", "quadrupole_coupling_size_MHz": 86.7, "highest_NQR_line_MHz": 14.3}, "In3": {"Vzz_1e21_V_per_m2": 8.38, "asymmetry": 0.37, "Vzz_axis": "at 80° to its shortest bond (to Co)", "isotope": "115In", "quadrupole_coupling_size_MHz": 156, "highest_NQR_line_MHz": 25.8}}}, "structure": {"cell": {"a": 8.75, "b": 4.102, "c": 7.085}, "sites": [["Mg", "2e", 0.25, 0, 0.4334], ["Co", "2e", 0.25, 0, 0.8092], ["In", "2a", 0, 0, 0], ["In", "2f", 0.25, 0.5, 0.0877], ["In", "4j", 0.0726, 0.5, 0.6845]], "relaxed_in": "r²SCAN", "starting_structure": "a guess, made by putting other elements into a known structure and scaling its cell"}, "ground_state": {"method": "r²SCAN", "program": "dft", "energy_above_hull_meV_per_atom": 61, "magnetic_order": "antiferromagnetic", "kind_of_order_is_decided_in_this_method": false}, "notes_on_the_results": {"notes": ["At In2, a coarser mesh of k-points changes the gradient by 6%.", "By Löwdin's projections, In1's p orbital along the axis of Vzz holds 0.86 electrons, and the two across it 0.63 each on average; In2's p orbital along the axis of Vzz holds 0.66 electrons, and the two across it 0.80 each on average; In3's p orbital along the axis of Vzz holds 0.73 electrons, and the two across it 0.80 each on average. These counts move charge from anions to cations, so they compare only between sites with like neighbours, and to about 0.03 electron. They can explain a change of tens of percent in a gradient, but no smaller one.", "At Mg and Co, a coarser mesh of k-points may change the gradient by up to a quarter, or by 0.04 × 10²¹ V/m² where it is small.", "The remaining notes are on the crystal's structure and ground state.", "The magnetic order is undecided, since the lowest states are too close to rank with confidence. Only some starts reach its moments, and DFT often gives such a metal moments that the real one lacks, so this one's may not be real."]}, "run_times": {"this_property": ["r²SCAN single point with electric field gradients, 2 runs (12 atoms, spin-polarised): 3.2 min (770 k-points) and 3.4 min (360 k-points) on 16 vCPUs.", "r²SCAN single point (12 atoms, 320 k-points, spin-polarised): 2.6 min on 16 vCPUs (AMD EPYC).", "Together these used 2.4 vCPU-hours."]}}